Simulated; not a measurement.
{"material": "AlN with O on 6.25% of the anion sites and compensating vacancies on 2.08% of the cation sites, as a (0001) film at -2% biaxial strain", "wanted": "its permittivity, stiffness and piezoelectric constants", "series": ["AlN with 3 O on anion sites and 1 cation vacancy, in a cell of 48 formula units, as a film: the strain changes"], "method": "Plane-wave PAW DFT in our DFT code, at 0 K, in a neutral periodic cell of 48 formula units, Al47N45O3, with a smooth cutoff centred at 570 eV (510 in HSE06). Structures were searched with the learned potential PET-MAD, and relaxed on the forces of r²SCAN+rVV10. Vacancies and guest anions are on the lowest sites that a search of the stress-free phase found. The film is a bulk cell with no surfaces, whose plane is held at this strain from the same composition's stress-free wurtzite phase (positive is tensile). Its height is free. Values in r²SCAN, PBEsol and LDA are each relaxed again in that functional, on its own lattice. Gaps are between the last filled and the first empty level on four k-points that include Γ, after a search for lower electronic states, and HSE06's are on the r²SCAN+rVV10 structures. Optical permittivities and Born charges are by perturbation theory, on k-points that our DFT code refines. The ions' harmonic response, the stiffness and the Berry phases are by finite differences on the k-point (¼, ¼, ¼).", "definitions": "Permittivities are relative and at fixed strain, stiffnesses are at fixed field, and piezoelectric constants are the proper ones. All are those of one domain, with no part from moving walls, hopping defects or a change of phase. Axis 3 is c, from a cation to the anion that it bonds along c, and the tensors are averaged about it. d33f = e33/C33 and e31f = e31 − e33·C13/C33 are a clamped film's, kt² = e33²/(e33² + ε₀·ε33·C33), and the sound speed is the longitudinal one at open circuit. Stiffnesses are the slopes of the stress in the strained state, and C13 is that of σ3. The effective polar frequency is that at which one vibration with all the Born charges' strength would give the ions' part of the permittivity. The shifts are means along axis 3, for a field or a strain along it, and linearity is tested only there. Coordinations are Hoppe's effective ones.", "known_errors": ["Mean errors of r²SCAN+rVV10 against measurements at room temperature, with marks that were set beforehand: undoped wurtzites' stiffness, 5% on 15 values (mark 10%); undoped wurtzites' piezoelectric constants, 17% on 6 values (mark 20%); undoped wurtzites' static permittivity, 8% on 5 values (mark 15%); AlScN's stiffness, 5% on 14 values (mark 10%) and 8% on 6 changes with doping (mark 50%); AlScN's piezoelectric constants e, 10% on 11 values (mark 20%) and 22% on 2 changes with doping (mark 50%); AlScN's piezoelectric constants d, 13% on 7 values (mark 30%); d33 in wurtzite alloys other than AlScN, 57% on 4 values (mark 30%), which misses; their gain in d33, 37% on 6 changes with doping (mark 50%); AlN alloys' coupling, 36% on 7 values (mark 30%) and 65% on 2 changes with doping (mark 50%), which misses; AlN alloys' sound speed, 6% on 5 values (mark 7%) and 20% on 3 changes with doping (mark 50%); AlN alloys' static permittivity, 19% on 8 values (mark 20%); wurtzites' optical permittivity, 12% on 11 values (mark 10%) and 37% on 5 changes with doping (mark 50%), which misses.", "For AlN and its alloys alone, the sizes were off by these amounts: static permittivity −35 to +15% (9 values); constants e −13 to +24% (14 values); constants d −22 to +28% (9 values); coupling −4 to +94% (7 values); stiffness −16 to +14% (19 values); optical permittivity −6 to −3% (3 values).", "Most alloys' measured values are films' or resonators', and laboratories differ by up to about half, so that error may not all be the method's. Strained films, GaN's piezoelectric constants and hosts other than AlN, GaN and ZnO weren't checked against measurements.", "Against denser k-meshes, in three alloys, the semilocal permittivities, stiffnesses and e33 moved by 0.2% at most, and the shears' e by under 2%.", "In 8 polar cells VASP, along our DFT code's patterns of shifts, differed on average by 12.6% in the ions' part of ε33, 1.2% in e33 and 0.3% in C33.", "In 12 nitride alloys, the standard deviation between two or three quasi-random arrangements was 0 to 8% in e33, 1 to 12% in d33f and 0 to 5% in ε33."], "phases": {"wurtzite": {"static_permittivity_33": {"r²SCAN+rVV10": 8.78, "r²SCAN": 8.82, "PBEsol": 9.4, "LDA": 9.15}, "static_permittivity_11": {"r²SCAN+rVV10": 7.29, "r²SCAN": 7.3, "PBEsol": 7.78, "LDA": 7.61}, "optical_permittivity_33": {"r²SCAN+rVV10": 4.27, "r²SCAN": 4.25, "PBEsol": 4.64, "LDA": 4.55}, "optical_permittivity_11": {"r²SCAN+rVV10": 4.05, "r²SCAN": 4.03, "PBEsol": 4.38, "LDA": 4.3}, "e33_C_per_m2": {"r²SCAN+rVV10": 1.14, "r²SCAN": 1.1, "PBEsol": 1.2, "LDA": 1.26}, "e31_C_per_m2": {"r²SCAN+rVV10": -0.74, "r²SCAN": -0.72, "PBEsol": -0.78, "LDA": -0.8}, "e15_C_per_m2": {"r²SCAN+rVV10": -0.46, "r²SCAN": -0.44, "PBEsol": -0.48, "LDA": -0.5}, "d33f_pm_per_V": {"r²SCAN+rVV10": 2.7, "r²SCAN": 2.62, "PBEsol": 3.07, "LDA": 3.07}, "e31f_C_per_m2": {"r²SCAN+rVV10": -1.03, "r²SCAN": -1.0, "PBEsol": -1.1, "LDA": -1.15}, "thickness_coupling_kt2_percent": {"r²SCAN+rVV10": 3.8, "r²SCAN": 3.6, "PBEsol": 4.2, "LDA": 4.6}, "C33_GPa": {"r²SCAN+rVV10": 423, "r²SCAN": 421, "PBEsol": 391, "LDA": 409}, "C11_GPa": {"r²SCAN+rVV10": 427, "r²SCAN": 426, "PBEsol": 394, "LDA": 412}, "C12_GPa": {"r²SCAN+rVV10": 165, "r²SCAN": 162, "PBEsol": 158, "LDA": 166}, "C13_GPa": {"r²SCAN+rVV10": 108, "r²SCAN": 105, "PBEsol": 106, "LDA": 112}, "C44_GPa": {"r²SCAN+rVV10": 109, "r²SCAN": 110, "PBEsol": 98, "LDA": 102}, "sound_speed_along_c_km_per_s": {"r²SCAN+rVV10": 11.45, "r²SCAN": 11.44, "PBEsol": 11.09, "LDA": 11.23}, "gap_eV": {"r²SCAN+rVV10": 4.13, "r²SCAN": 4.13, "PBEsol": 3.41, "LDA": 3.69, "HSE06": 4.89}, "lattice_constants_A": {"r²SCAN+rVV10": [3.042, 5.016], "r²SCAN": [3.046, 5.022], "PBEsol": [3.052, 5.03], "LDA": [3.028, 4.991]}, "what_explains_them_in_r²SCAN+rVV10": {"c_over_a": 1.649, "mean_u": 0.3768, "least_and_most_buckling_of_a_column_A": [0.5, 0.65], "volume_per_cation_site_A3": 20.1, "density_g_per_cm3": 3.351, "by_element": {"Al": {"coordination": 4.0, "bond_A": 1.864, "bader_charge_e": 2.51, "born_charge_11_33_e": [2.52, 2.66], "shift_against_N_pm_per_MV_per_cm": 0.19, "shift_against_N_pm_per_percent_of_strain": 0.76}, "N": {"coordination": 4.0, "bond_A": 1.867, "bader_charge_e": -2.5, "born_charge_11_33_e": [-2.5, -2.61]}, "O": {"coordination": 3.0, "bond_A": 1.807, "bader_charge_e": -1.75, "born_charge_11_33_e": [-1.97, -2.52], "shift_against_N_pm_per_MV_per_cm": 0.0, "shift_against_N_pm_per_percent_of_strain": -0.47}}, "mean_stress_in_the_plane_GPa": -10.1, "vacancies'_and_guest_anions'_sites": [{"what": "cation vacancy", "bonded_sites": ["N", "O", "O", "O"]}, {"what": "O", "bonded_sites": ["Al", "Al", "Al", "vacancy"], "nearest_vacancy_A": 1.9}, {"what": "O", "bonded_sites": ["Al", "Al", "Al", "vacancy"], "nearest_vacancy_A": 1.9}, {"what": "O", "bonded_sites": ["Al", "Al", "Al", "vacancy"], "nearest_vacancy_A": 1.9}], "effective_polar_frequency_11_33_per_cm": [710, 633], "ions'_part_of_the_permittivity_33": {"linear": 4.52, "between fields of ±1 MV/cm": 4.52}, "with_the_ions_clamped": {"e33_C_per_m2": -0.51, "C33_GPa": 504}, "ions'_part_of_e33_C_per_m2": {"linear": 1.66, "between strains of ±0.5%": 1.66}}, "second_code": {"method": "VASP 6.6.1, in r²SCAN+rVV10 at 600 eV on a shifted 2×2×2 k-mesh, from its own forces, stresses and Berry phases at our DFT code's structure, with the ions free only along our DFT code's patterns of shifts", "ions'_part_of_the_permittivity_33": {"our DFT code": 4.52, "VASP": 4.44}, "e33_C_per_m2": {"our DFT code": 1.14, "VASP": 1.17}, "C33_GPa": {"our DFT code": 423, "VASP": 425}}}}, "changes": {"from": "AlN with O on 6.25% of the anion sites and compensating vacancies on 2.08% of the cation sites, as a (0001) film at 0% biaxial strain", "the wurtzite phase's static permittivity along c": {"r²SCAN+rVV10": -0.41, "r²SCAN": -0.41, "PBEsol": -0.49, "LDA": -0.48, "methods_agree_on_the_sign": "yes"}, "the wurtzite phase's e33, in C/m²": {"r²SCAN+rVV10": -0.33, "r²SCAN": -0.33, "PBEsol": -0.35, "LDA": -0.35, "methods_agree_on_the_sign": "yes"}, "the wurtzite phase's d33 with its plane clamped, in pm/V": {"r²SCAN+rVV10": -1.34, "r²SCAN": -1.3, "PBEsol": -1.56, "LDA": -1.52, "methods_agree_on_the_sign": "yes"}, "the wurtzite phase's thickness coupling kt², in %": {"r²SCAN+rVV10": -3.0, "r²SCAN": -2.8, "PBEsol": -3.4, "LDA": -3.4, "methods_agree_on_the_sign": "yes"}, "the wurtzite phase's C33, in GPa": {"r²SCAN+rVV10": 58, "r²SCAN": 56, "PBEsol": 56, "LDA": 58, "methods_agree_on_the_sign": "yes"}}, "r²SCAN+rVV10_structure_of_the_wurtzite_phase": {"cell_A": [[9.125, 0.0, 0.0], [0.0, 10.537, 0.0], [0.0, 0.0, 10.032]], "fractional_positions": {"Al": "0.0000 0.0003 0.9996; 0.1669 0.2497 0.0000; 0.0000 0.1664 0.2499; 0.1665 0.4167 0.2498; 0.0000 0.0001 0.5013; 0.1664 0.2502 0.5006; 0.0000 0.1668 0.7506; 0.1663 0.4171 0.7507; 0.0000 0.5008 0.0000; 0.1682 0.7509 0.9991; 0.0000 0.6671 0.2493; 0.1664 0.9168 0.2504; 0.0000 0.5002 0.4999; 0.1667 0.7501 0.4994; 0.0000 0.6687 0.7498; 0.1681 0.9176 0.7509; 0.3372 0.9980 0.0007; 0.5000 0.2479 0.9995; 0.3329 0.1669 0.2506; 0.5000 0.4165 0.2496; 0.3327 0.0003 0.4986; 0.5000 0.2499 0.4995; 0.3330 0.1653 0.7507; 0.5000 0.4145 0.7501; 0.3339 0.4999 0.9997; 0.5000 0.7539 0.0005; 0.3333 0.6662 0.2504; 0.5000 0.9166 0.2470; 0.3332 0.4996 0.5005; 0.5000 0.7493 0.4986; 0.3347 0.6667 0.7505; 0.6628 0.9980 0.0007; 0.8332 0.2498 0.0000; 0.6671 0.1669 0.2506; 0.8335 0.4167 0.2498; 0.6673 0.0003 0.4986; 0.8336 0.2502 0.5006; 0.6670 0.1653 0.7507; 0.8337 0.4171 0.7507; 0.6661 0.4999 0.9997; 0.8318 0.7509 0.9991; 0.6667 0.6662 0.2504; 0.8336 0.9168 0.2504; 0.6668 0.4996 0.5005; 0.8333 0.7501 0.4994; 0.6653 0.6667 0.7505; 0.8319 0.9176 0.7509", "N": "0.0000 0.9997 0.1881; 0.1665 0.2502 0.1884; 0.0000 0.1665 0.4387; 0.1665 0.4167 0.4384; 0.0000 0.9994 0.6896; 0.1668 0.2504 0.6889; 0.0000 0.1670 0.9385; 0.1665 0.4169 0.9387; 0.0000 0.5005 0.1883; 0.1670 0.7501 0.1879; 0.0000 0.6670 0.4384; 0.1664 0.9165 0.4392; 0.0000 0.5018 0.6884; 0.1701 0.7519 0.6879; 0.0000 0.6680 0.9378; 0.1675 0.9178 0.9373; 0.3314 0.0010 0.1918; 0.5000 0.2497 0.1881; 0.3333 0.1670 0.4392; 0.5000 0.4166 0.4385; 0.5000 0.2457 0.6878; 0.3325 0.1654 0.9371; 0.5000 0.4151 0.9381; 0.3332 0.4997 0.1882; 0.5000 0.7479 0.1917; 0.3329 0.6664 0.4392; 0.5000 0.9166 0.4426; 0.3336 0.4993 0.6889; 0.3348 0.6665 0.9369; 0.5000 0.9166 0.9523; 0.6686 0.0010 0.1918; 0.8335 0.2503 0.1884; 0.6667 0.1670 0.4392; 0.8335 0.4167 0.4384; 0.8332 0.2504 0.6889; 0.6675 0.1654 0.9371; 0.8335 0.4169 0.9387; 0.6668 0.4997 0.1882; 0.8330 0.7501 0.1879; 0.6671 0.6664 0.4392; 0.8336 0.9165 0.4392; 0.6664 0.4993 0.6889; 0.8299 0.7519 0.6879; 0.6652 0.6665 0.9369; 0.8325 0.9179 0.9373", "O": "0.3144 0.0095 0.6789; 0.5000 0.7308 0.6788; 0.6856 0.0094 0.6789"}}, "run_times": ["one phase's search with PET-MAD, and its r²SCAN+rVV10 relaxations in our DFT code, 2 runs (95 atoms): 491 to 1,293 s each on 8 vCPUs (AMD EPYC).", "one phase's r²SCAN+rVV10 relaxations in our DFT code as a clamped film, with starts and steps from PET-MAD (95 atoms): 88 s on 8 vCPUs (Intel Xeon).", "r²SCAN+rVV10 relaxations and responses to fields and strains, for 1 phase, in our DFT code (95 atoms): 1,054 s on 16 vCPUs (Intel Xeon).", "the phases relaxed again in r²SCAN, in our DFT code, with steps from PET-MAD (95 atoms): 78 s on 8 vCPUs (Intel Xeon).", "r²SCAN relaxations and responses to fields and strains, for 1 phase, in our DFT code (95 atoms): 284 s on 16 vCPUs (AMD EPYC).", "the phases relaxed again in PBEsol, in our DFT code, with steps from PET-MAD (95 atoms): 50 s on 8 vCPUs (Intel Xeon).", "PBEsol relaxations and responses to fields and strains, for 1 phase, in our DFT code (95 atoms): 457 s on 16 vCPUs (AMD EPYC).", "the phases relaxed again in LDA, in our DFT code, with steps from PET-MAD (95 atoms): 30 s on 8 vCPUs (AMD EPYC).", "LDA relaxations and responses to fields and strains, for 1 phase, in our DFT code (95 atoms): 605 s on 16 vCPUs (AMD EPYC).", "HSE06 single points in our DFT code, with a search for lower electronic states (95 atoms): 10 s on one H100."]}